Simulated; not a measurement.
{"formula": "CaGeF6", "space_group": "Fm-3m", "property": "infrared spectrum", "method": {"name": "r²SCAN, from the harmonic vibrations at Γ and the Born charges", "program": "dft", "known_error": "In our tests of r²SCAN on 200 measured infrared and Raman lines of 41 crystals, half of the frequencies were within 1.6% and nine in ten within 7%, soft ones worst, but no intensity was compared with a measurement."}, "notes": ["By symmetry, the optical modes are A1g + Eg + T2g, seen in Raman spectra alone; 3T1u, seen in infrared spectra alone; and T1g + T2u, seen in neither.", "Only a few kinds of bond are examined in naming a mode's motion, so it may also stretch others.", "The lines are at their harmonic, transverse frequencies, and a negative one is imaginary. Stability away from Γ wasn't calculated. Intensities are areas, averaged over directions and for a mole of the formula as it's written. A relative one has the largest as 100, and is null where symmetry forbids the line. Only the main shares of the kinetic energy are given.", "The remaining notes are on the crystal's structure and ground state.", "The gap of a halide in r²SCAN is typically 25 to 35% too narrow, by our tests."], "caution": "Some of these results are doubtful; see the notes after them.", "values": {"infrared_active_lines": 3, "strongest_line_cm-1": null, "as_calculated_for_the_unstable_structure": {"strongest_line_cm-1": 607, "its_intensity_km_per_mol": 1366, "total_intensity_km_per_mol": 2201, "highest_polar_longitudinal_frequency_cm-1": 692, "lines": [{"frequency_cm-1": -36, "symmetry": "T1g", "relative_intensity": null, "raman_active": false, "kinetic_energy": "F 100%", "motion": "turns GeF₆ groups"}, {"frequency_cm-1": 191, "symmetry": "T2u", "relative_intensity": null, "raman_active": false, "kinetic_energy": "F 100%", "motion": "bends GeF₆ groups"}, {"frequency_cm-1": 221, "symmetry": "T1u", "relative_intensity": 58, "raman_active": false, "kinetic_energy": "Ca 61%, F 39%"}, {"frequency_cm-1": 305, "symmetry": "T2g", "relative_intensity": null, "raman_active": true, "kinetic_energy": "F 100%", "motion": "bends GeF₆ groups"}, {"frequency_cm-1": 352, "symmetry": "T1u", "relative_intensity": 3, "raman_active": false, "kinetic_energy": "Ge 47%, F 32%, Ca 21%", "motion": "bends GeF₆ groups"}, {"frequency_cm-1": 500, "symmetry": "Eg", "relative_intensity": null, "raman_active": true, "kinetic_energy": "F 100%", "motion": "stretches Ge–F antisymmetrically"}, {"frequency_cm-1": 607, "symmetry": "T1u", "relative_intensity": 100, "raman_active": false, "kinetic_energy": "F 79%, Ge 21%", "motion": "stretches Ge–F antisymmetrically"}, {"frequency_cm-1": 674, "symmetry": "A1g", "relative_intensity": null, "raman_active": true, "kinetic_energy": "F 100%", "motion": "stretches Ge–F symmetrically"}]}}, "structure": {"cell": {"a": 8.081}, "sites": [["Ca", "4a", 0, 0, 0], ["Ge", "4b", 0.5, 0.5, 0.5], ["F", "24e", 0.2776, 0, 0]], "relaxed_in": "r²SCAN", "starting_structure": "a calculated one from the Open Quantum Materials Database"}, "ground_state": {"method": "r²SCAN", "program": "dft", "energy_above_hull_meV_per_atom": 7, "magnetic_order": "none"}, "notes_on_the_results": {"notes": ["No line or strength counts as a value, since the structure is unstable.", "The Born charges, as means over directions and each element's atoms, are 2.47 for Ca, 3.67 for Ge and −1.02 for F. A line's dipole needn't follow from the mean Born charges, since their principal values run from −1.76 to −0.65 for F. A flat surface's strongest phonon polariton, at which the permittivity is −1, lies at 661 cm⁻¹.", "An imaginary frequency means that in r²SCAN the crystal would distort along that vibration. Moving the atoms along the vibration at 36i cm⁻¹ would lower the space group to I4/m, R-3 or C2/m, or further, depending on how its components are combined.", "The remaining notes are on the crystal's structure and ground state.", "The crystal lies 7 meV per atom above another structure of this formula, one built by analogy with a form of CaSnF₆, in space group R-3."]}, "run_times": {"this_property": ["r²SCAN DFPT Γ-point phonons, permittivity and Born charges with their ground state (8 atoms, 4×4×4 k-mesh, further k-points of its own for the field's response): 28 s on 4 vCPUs (Intel Xeon)."]}}